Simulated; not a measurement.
{"formula": "Cd4ZnO5", "space_group": "R3m", "property": "lattice thermal conductivity", "of": {"temperature_K": 600}, "method": {"name": "the phonons' Boltzmann equation with three-phonon, four-phonon and isotope scattering, and wave-like tunnelling between branches, on forces from r²SCAN", "program": "The DFT code, phono3py 4.13 and FourPhonon 1.3, with our own scripts for the force constants", "known_error": "In our tests near 300 K, some in PBEsol, crystals that were too anharmonic for this method or had imaginary modes came out at 0.3 to 4 times the measured value."}, "notes": ["Cd and Zn are ordered here on sites with like surroundings, over which a real sample may mix them at random. The conductivity is the ordered model's. Scattering by disorder is left out, so the disordered alloy's may be several times lower, above all where it mixes unlike masses.", "An element's sites are numbered in the order in which the structure lists them.", "Wavevectors q are in the reciprocal axes of the conventional cell.", "The remaining notes are on the crystal's structure and ground state.", "The gap of an oxide of Zn, Cd, In or tetravalent Sn in r²SCAN is often half the real one."], "caution": "Some of these results are doubtful; see the notes after them.", "values": {"conductivity_W_per_m_K": null}, "structure": {"cell": {"a": 3.489, "c": 43.648}, "sites": [["Cd", "3a", 0, 0, 0], ["Cd", "3a", 0, 0, 0.1951], ["Cd", "3a", 0, 0, 0.4025], ["Cd", "3a", 0, 0, 0.5975], ["Zn", "3a", 0, 0, 0.7985], ["O", "3a", 0, 0, 0.0499], ["O", "3a", 0, 0, 0.245], ["O", "3a", 0, 0, 0.4529], ["O", "3a", 0, 0, 0.6475], ["O", "3a", 0, 0, 0.8428]], "relaxed_in": "r²SCAN", "starting_structure": "a calculated one from the Alexandria database"}, "ground_state": {"method": "r²SCAN", "program": "dft", "energy_above_hull_meV_per_atom": 110, "magnetic_order": "none"}, "notes_on_the_results": {"notes": ["The conductivity isn't settled, since in displacements as large as thermal motion's at 600 K the cubic forces are 35.4% of the harmonic ones, and we trust force constants of the lattice at rest only up to 30%. Its phonons' widths are on average 5.8% of their frequencies. The fitted force constants give no imaginary phonon.", "The solution itself came to 2.83 W/(m K), as a mean over directions. That and the figures below may be far off, and count as no values. In our tests, crystals that were too anharmonic mostly came out at 0.4 to 0.9 times their measured conductivities, but CuI at 4 times. The force constants were fitted to the forces in 142 randomly displaced supercells, without the long-range forces of Born charges, for which the crystal's gap in r²SCAN is too narrow.", "By direction, the solution came to 3.26 W/(m K) in the plane of a and b, and 1.97 along c.", "The heat capacity is 2.58 MJ/(m³ K). In displacements as large as classical thermal motion's, the cubic forces are 35% of the harmonic ones. The strongest bonds set that figure, which says little of a loosely held atom. Over all the modes, most of which carry little heat, the phonons' widths are on average 5.8% of their frequencies. Four-phonon collisions make 32% of the scattering of those that carry the heat.", "Half of the heat is carried by phonons below 56 cm⁻¹, and nine tenths below 146, in a spectrum that reaches 550 and whose widest gap runs from 207 to 263. Half is carried by free paths of over 7.2 nm, in modes that hold 4.1% of the heat capacity. Half is carried by phonons that are faster than 1.9 km/s, and half by those that live longer than 3.9 ps. These medians follow whichever modes still carry the heat, so more scattering can raise them.", "By frequency, in steps of 20 cm⁻¹ from zero, the shares of the heat are 6, 24, 26, 19, 10, 3, 3, 4 and 2%, with 5% above 180. By branch, counted from the lowest at each wavevector, the first 6 carry 10, 15, 12, 10, 6 and 7%, and the other 24 together 40%.", "These are the 8 modes with the largest shares of the heat on this mesh of 867 wavevectors, each with its number of equivalent wavevectors, its frequency, speed and lifetime, and their joint share: branch 4 at q = (1/17, 0, 0), ×6, 30 cm⁻¹, 4.2 km/s, 13 ps, 2.8%; branch 2 at q = (1/17, 0, 0), ×6, 12 cm⁻¹, 2.0 km/s, 40 ps, 1.9%; branch 3 at q = (1/17, 0, 1), ×6, 20 cm⁻¹, 2.4 km/s, 22 ps, 1.6%; branch 1 at q = (1/17, 0, 0), ×6, 9 cm⁻¹, 1.9 km/s, 33 ps, 1.6%; branch 9 at q = (1/17, 1/17, 1), ×12, 61 cm⁻¹, 3.8 km/s, 4.8 ps, 1.4%; branch 9 at q = (0, 0, 1), a wave that triples the cell, ×2, 41 cm⁻¹, 5.3 km/s, 7.3 ps, 1.2%; branch 1 at q = (1/17, 1/17, 1), ×12, 23 cm⁻¹, 2.1 km/s, 12 ps, 1.1%; branch 2 at q = (1/17, 0, 1), ×6, 20 cm⁻¹, 1.9 km/s, 25 ps, 1.1%. The modes nearest Γ also stand for the longer waves that the mesh misses, so their shares, and those of the lowest frequencies, depend on the mesh. The four-phonon rates are sampled at random, so the lifetime and share of a mode that is scattered mostly that way can be far off.", "It would be 57% higher without four-phonon scattering, 1% higher with one isotope of each element, and 6% lower by relaxation times, which treat every collision as resisting the flow. Tunnelling between modes gives 12% of it, or 0.33 W/(m K), which is left out of the shares of the heat above. Our own correction for the longest sound waves, which phono3py's mesh samples poorly, gives 5% of the conductivity. In grains of 100 nm, whose walls scatter every phonon, it is 2.52 W/(m K), or 89% as much. Of the heat in those grains, tunnelling aside, half is carried below 59 cm⁻¹ and nine tenths below 149, and the lowest three branches carry 35%. With the bulk crystal's tunnelling, the conductivity within such a grain is 2.91 W/(m K) along a, 2.91 along b and 1.74 along c. Tunnelling isn't calculated again for the mean values without four-phonon scattering, with one isotope of each element and in grains, but is held at 0.33 W/(m K).", "By the fitted force constants, the lowest optical mode at Γ is 26 cm⁻¹, moving the atoms mostly perpendicular to c, with 75% of its kinetic energy on Cd (42% on Cd1 and 29% on Cd2), 13% on Zn and 12% on O; and the lowest mode of the waves that double the cell, at q = (0, 0, 3/2), is 14 cm⁻¹, moving the atoms mostly perpendicular to c, with 67% of its kinetic energy on Cd (35% on Cd2 and 16% on Cd3), 19% on Zn and 14% on O. Under 40 cm⁻¹ the fit can be off by tens of cm⁻¹, and can hide a weak instability.", "At 600 K its phonons are strongly damped. Heat then also shifts their frequencies, which is left out, and can change the value by a third or more.", "A separate calculation of its harmonic spectrum, by frozen waves, found no imaginary mode at its own wavevectors."]}, "run_times": {"this_property": ["Drawing of randomly displaced supercells: 1 s on 4 vCPUs (AMD EPYC).", "r²SCAN single point, 62 runs: from 22 s (30 atoms, 32 k-points) to 4.0 min (40 atoms, 28 k-points) on 4 vCPUs, summing to 88 min.", "r²SCAN single point, 78 runs: from 8 s (30 atoms, 32 k-points) to 56 s (40 atoms, 32 k-points) on 16 vCPUs, summing to 26 min.", "r²SCAN single point, 6 runs (50 atoms, 28 k-points): 3 to 4 s each on one H100 GPU, summing to 20 s.", "phono3py and FourPhonon, phonon Boltzmann transport with three-phonon scattering and randomly sampled four-phonon processes, after a fit of force constants to given forces (10 atoms, 867 three-phonon q-points): 3.2 min on 16 vCPUs (Intel Xeon).", "Together these used 14 vCPU-hours and 20 s of an H100."]}}